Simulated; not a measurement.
{"formula": "CoSi(BO3)2", "space_group": "R-3", "property": "magnetic ground state among collinear orders", "method": {"name": "r²SCAN+U (U = 2.3 eV on Co)", "program": "our DFT code", "known_error": "On oxides and halides with a U in our tests, it told rightly whether a magnet has a net moment or is an antiferromagnet in 158 of 184, missed measured ordered moments by 0.3 μB on average, and gave an order to 10 of 11 that really have none. Its competing phases and elements may have used any of our builds. Put on one zero, their energies agreed within 0.13 meV per atom in nine of ten, but about one magnetic run in fifty ended in another state."}, "notes": ["The moments are spins alone, and a site's is that within a sphere whose radius is about 0.4 of its atom's shortest bond.", "In our tests on oxides, the gap in r²SCAN with a U missed measured ones by 0.5 eV on average, and was about as often too wide as too narrow."], "caution": "Some of these results are doubtful; see the notes after them.", "values": {"magnetic_order": "ferromagnetic", "kind_of_order_is_decided_in_this_method": false, "net_moment_μB_per_formula_unit": 3.0, "magnetisation_T": 0.42, "site_moments_μB": {"Co": 2.66}, "list_of_orders": [{"order": "parallel spins", "energy_meV_per_magnetic_atom": 0}, {"order": "spins opposed in none of the Co–Co pairs at 4.50 Å and all at 5.37 Å", "energy_meV_per_magnetic_atom": 0.1}, {"order": "spins opposed in 2/3 of the Co–Co pairs at 4.50 Å and 1/3 at 5.37 Å", "energy_meV_per_magnetic_atom": 0.4}, {"order": "spins opposed in 2/3 of the Co–Co pairs at 4.50 Å and 2/3 at 5.37 Å", "energy_meV_per_magnetic_atom": 0.5}]}, "structure": {"cell": {"a": 4.502, "c": 14.082}, "sites": [["Co", "3a", 0, 0, 0], ["Si", "3b", 0, 0, 0.5], ["B", "6c", 0, 0, 0.2392], ["O", "18f", 0.0378, 0.3226, 0.241]], "relaxed_in": "r²SCAN+U (U = 2.3 eV on Co)", "starting_structure": "a guess, made by putting other elements into a structure that a learned potential had relaxed, and scaling its cell"}, "ground_state": {"method": "r²SCAN+U", "program": "our DFT code", "energy_above_hull_meV_per_atom": 75}, "repeats": [{"of": "relaxation and ground state", "report": ["VASP relaxed CoSi(BO₃)₂ again in r²SCAN+U, from our DFT code's structure and magnetic order, with VASP's own PAW files. Our DFT code's values are in brackets.", "It has space group R-3, with a = 4.498 Å (4.502 Å), c = 14.089 Å (14.082 Å), and no atom shifted by more than 0.003 Å within the cell.", "Formation energy: −2.459 eV per atom (−2.481).", "Volume: 8.23 Å³ per atom (8.24).", "Gap: 3.59 eV (3.79).", "Net moment: 3.00 μB per formula unit (3.00).", "Largest site moment: 2.68 μB (2.66).", "VASP's U acts within its atomic spheres, on other orbitals than our DFT code's, so the codes differ more than they would without a U. VASP's fitted energies for Co and O were matched to our DFT code's results, so the formation energies agree partly by construction.", "The repeat ended in the magnetic order that it was started in.", "VASP can't search for the lowest filling of the d orbitals, so it was started from the one that our DFT code found, and kept that. Started from free atoms instead, it finds the same filling."], "run_times": {"this_calculation": ["The learned potential PET-OMat, finite-difference Hessian to precondition DFT's relaxation (10 atoms): 10 s on 4 vCPUs (AMD EPYC).", "VASP, r²SCAN+U relaxation (10 atoms, 8×8×8 k-mesh, spin-polarised, 2 steps): 6.6 min on 16 vCPUs (AMD EPYC).", "VASP, r²SCAN+U single point (10 atoms, 8×8×8 k-mesh, spin-polarised): 3.0 min on 16 vCPUs (Intel Xeon).", "VASP, r²SCAN+U single point with band energies (10 atoms, 8×8×8 k-mesh, bands at 187 k-points, spin-polarised): 5.1 min on 16 vCPUs (Intel Xeon).", "Together these used 3.9 vCPU-hours."]}}], "notes_on_the_results": {"notes": ["By their coarse meshes of k-points, the list's energies can be several meV off.", "The lowest orders that were compared lie within 1 meV per magnetic atom of each other, so in this method the crystal would order only below about 10 K, if at all, unless other pairs of spins couple more strongly.", "The magnetic order is undecided, since the lowest states are too close to rank with confidence. One of them has opposed spins and no net moment, and the values are for another.", "This is the lowest state found from five collinear starts. The list's distances and energies, per Co, are from rougher runs with fewer k-points, on the structure relaxed from parallel spins. With the full k-points, and relaxed only where that promised a gain, the best other state lies 0.1 meV per Co higher. The gap depends on the order: in r²SCAN+U and on the same k-points, another state, with opposed spins and no net moment, has a gap that is 0.06 eV wider. The list leaves out the state without moments, which lies at +2734.", "The electrons with a U may settle in several states, and this is the lowest that a search found in this cell."]}}